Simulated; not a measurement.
{"formula": "La3NiPd", "space_group": "P2_1/m", "property": "Bader charges", "method": {"name": "r²SCAN, with Bader's analysis of the density", "program": "our DFT code", "known_error": "In our tests on over 100 crystals, our DFT code's and VASP's mean charges of an element differed by 0.01 e in the median, and by about 0.3 e at most, in perchlorates, where our DFT code's match a calculation with all the electrons."}, "notes": ["Sites are numbered by element in the order of the structure's list, and are given only where an element's atoms differ by 0.05 e or more.", "A Bader charge is not an oxidation state: in a salt it's usually smaller, and in an alloy it also counts how the atoms share the space.", "Our own script averages the atoms' charges, and gives any maximum of the density on a bond between two like atoms of a non-metal or metalloid to those atoms.", "Electrons between the atoms, as in an electride, count as an atom's unless the density has a maximum there."], "structure": {"cell": {"a": 8.469, "b": 3.988, "c": 8.432, "beta": 107.58}, "sites": [["La", "2e", 0.0609, 0.25, 0.2471], ["La", "2e", 0.3208, 0.25, 0.9771], ["La", "2e", 0.6509, 0.25, 0.3949], ["Ni", "2e", 0.071, 0.25, 0.5795], ["Pd", "2e", 0.6438, 0.25, 0.7509]], "relaxed_in": "r²SCAN", "starting_structure": "a calculated one from the Alexandria database"}, "values": {"mean_charges_e": {"La": 0.95, "Ni": -1.13, "Pd": -1.71}, "charges_of_unlike_sites_e": {"La1": 1.01, "La2": 0.64, "La3": 1.19}, "mean_basin_volumes_Å3": {"La": 27.6, "Ni": 21.2, "Pd": 31.7}}, "ground_state": {"method": "r²SCAN", "program": "our DFT code", "energy_above_hull_meV_per_atom": 36, "magnetic_order": "none"}, "notes_on_the_results": {"notes": ["The remaining notes are on the crystal's structure and ground state.", "Another structure of this formula, one from Alexandria in space group C2/m, lies 6 meV per atom below the crystal."]}, "run_times": {"this_property": ["Our DFT code, r²SCAN single point with Bader charges (10 atoms, 320 k-points): 21 s on 16 vCPUs (AMD EPYC)."]}}